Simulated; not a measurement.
{"formula": "Ag2Te", "space_group": "P4/nmm", "property": "relaxed structure and formation energy", "method": {"name": "r²SCAN", "program": "dft", "known_error": "On compounds other than oxides and halides in our tests, it missed measured formation enthalpies by 0.06 eV per atom and volumes by 1.6% on average. Its competing phases and elements may have used any of our builds. Put on one zero, their energies agreed within 0.13 meV per atom in nine of ten, but about one magnetic run in fifty ended in another state."}, "notes": ["A learned potential took the relaxation's first steps, and DFT finished it. No distortion of lower symmetry was looked for, except any that an order of spins or orbitals brings, so the crystal may be unstable against one.", "The values with spin–orbit coupling rest on a further run, with no atom moved. All the others leave it out.", "The hull is built from a list of measured and predicted phases of these elements, in the same method. Most of those were relaxed by a learned potential and then loosely by DFT, which in a few left the potential's cell as it was.", "In our tests the cohesive energies of 22 transition metals missed by 0.4 eV per atom on average, and a compound carries its elements' errors in proportion.", "The states at the Fermi level are averaged over about 0.1 eV.", "A label such as Ag1 counts that element's sites, in the structure's order.", "The formation energy is relative to fcc Ag and trigonal Te.", "r²SCAN puts Cu's and Ag's filled d levels too high, so such a compound's gap is typically 0.6 to 1.1 eV too narrow, and can close."], "caution": "Some of these results are doubtful; see the notes after them.", "values": {"formation_energy_eV_per_atom": -0.073, "energy_above_hull_meV_per_atom": 30, "cohesive_energy_eV_per_atom": 2.74, "band_gap_eV": 0.0, "states_at_fermi_level_per_eV_per_atom": 0.08, "unenhanced_sommerfeld_coefficient_mJ_per_K2_per_mol_of_atoms": 0.19, "density_g_per_cm3": 8.41, "volume_Å3_per_atom": 22.6, "magnetic_order": "none", "formation_energy_with_spin_orbit_eV_per_atom": -0.067, "band_gap_with_spin_orbit_eV": 0.0, "states_at_fermi_level_with_spin_orbit_per_eV_per_atom": 0.07, "dimensions_of_bonding": 3, "is_polar": false, "nearest_neighbours_Å": {"Ag–Te": 2.91, "Ag–Ag": 2.96}, "neighbours": {"Ag1": "8 Ag (4 at 2.96 and 4 at 3.16 Å) and 4 Te at 2.96 Å [AgTe₄ tetrahedron, angles 98 to 116°]", "Ag2": "5 Te (1 at 2.91 and 4 at 3.16 Å) and 4 Ag at 2.96 Å", "Te": "9 Ag (1 at 2.91, 4 at 2.96 and 4 at 3.16 Å)"}, "lowest_mixture_of_other_formulas": [{"formula": "AgTe", "space_group": "Pnma", "share_of_atoms": 0.667, "formation_energy_eV_per_atom": -0.069, "structure_is_from": "the Materials Project"}, {"formula": "Ag", "share_of_atoms": 0.333}], "energy_above_that_mixture_meV_per_atom": -27}, "measured": ["Measured on Ag2Te (P21/c): band gap 0.02 eV.", "Measured on Ag2Te (P21/c): band gap 0.06 eV.", "Measured on Ag2Te (P21/c): band gap 0.03 eV (p-type sample, from transport analysis assuming acoustic phonon scattering (r = 0)).", "Measured on Ag2Te (P21/c): cohesive energy 2.82 eV per atom (heats of formation).", "Measured on Ag2Te (hessite, P21/c): density 8.5 g/cm³.", "Measured on Ag2Te (hessite, monoclinic, P21/c): density 8.4 g/cm³ (specific gravity of mineral).", "Measured on Ag2Te (P21/c): formation enthalpy -36 kJ/mol (298.15 K).", "Measured on Ag2Te (P21/c): formation enthalpy -37.2 kJ/mol (298 K).", "Measured on Ag2Te (monoclinic, P21/c): formation enthalpy -36 kJ/mol, or -0.124 eV/atom (298 K).", "Measured on Ag2Te (P21/c): volume 22.58 Å³/atom (295 K, diffraction).", "Measured on Ag2Te (P21/c): volume 22.61 Å³/atom (diffraction)."], "structure": {"origin_choice": 2, "cell": {"a": 4.467, "c": 6.795}, "sites": [["Ag", "2a", 0.75, 0.25, 0], ["Ag", "2c", 0.25, 0.25, 0.2852], ["Te", "2c", 0.25, 0.25, 0.7137]], "relaxed_in": "r²SCAN", "before_relaxation": {"source": "a calculated one from the Alexandria database", "space_group": "P4/nmm", "origin_choice": 2, "cell": {"a": 4.477, "c": 6.87}, "sites": [["Ag", "2a", 0.75, 0.25, 0], ["Ag", "2c", 0.25, 0.25, 0.2889], ["Te", "2c", 0.25, 0.25, 0.7119]]}}, "notes_on_the_results": {"notes": ["Through its 4 Te, Ag1 shares edges with 8 Ag, and corners with 16 Ag (Ag–Te–Ag 98 to 131°). Through its 5 Te, Ag2 shares edges with 12 Ag, and corners with 16 Ag (Ag–Te–Ag 122 to 180°).", "The crystal lies 30 meV per atom above another structure of this formula, one from our own calculations in space group P2_1/c. That structure has a formation energy of −0.103 eV per atom and 24.8 Å³ per atom, and is listed with 12 atoms in its primitive cell. On its own mesh of k-points, that structure's gap is 0.4 eV in r²SCAN (a full calculation, which looks between those k-points, may find it up to 1 eV narrower, or closed).", "Another structure of this formula, a measured one (COD 2001429) in space group P2_1/c, lies 21 meV per atom below the crystal.", "No lower state came from starting with parallel spins.", "It has no gap, as the valence and conduction bands overlap, by at least 0.46 eV.", "With spin–orbit coupling it has no gap, as the valence and conduction bands overlap by at least 0.25 eV. Without it there is none, as they overlap by at least 0.46 eV. The two overlaps come from different k-points, so a change in them needn't all be the coupling's."]}, "run_times": {"relaxation_and_ground_state": ["The learned potential PET-MAD, first guess at the structure, which DFT may not use (6 atoms): 14 s on 4 vCPUs (AMD EPYC).", "r²SCAN single point, 5 runs (6 atoms): from 5 s (256 k-points, light settings) to 17 s (256 k-points, spin-polarised, light settings) on 4 vCPUs, summing to 53 s.", "r²SCAN relaxation (6 atoms, 294 k-points, 5 steps): 18 s on 4 vCPUs (Intel Xeon).", "r²SCAN single point with band energies, 3 runs (6 atoms, 384 k-points): from 13 s (bands at 16 k-points) to 18 s (bands at 160 k-points) on 4 vCPUs (Intel Xeon), summing to 47 s.", "r²SCAN single point with band energies (6 atoms, 384 k-points, bands at 499 k-points): 17 s on 16 vCPUs (Intel Xeon).", "r²SCAN single point with density of states (6 atoms, 245 k-points, 1,960-point k-mesh for the density of states): 12 s on 4 vCPUs (Intel Xeon).", "r²SCAN+SOC single point with density of states (6 atoms, 245 k-points, 1,960-point k-mesh for the density of states): 23 s on 16 vCPUs (Intel Xeon).", "r²SCAN+SOC single point with band energies (6 atoms, 245 k-points, bands at 12 k-points): 21 s on 4 vCPUs (Intel Xeon).", "Together these used 22 vCPU-minutes."]}}